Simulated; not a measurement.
{"formula": "Ag2MgGeO4", "space_group": "I-4", "property": "band gap under pressure", "method": {"name": "r²SCAN, from cells of slightly less and more volume with the shape and atoms relaxed, at 0 K", "program": "dft", "known_error": "In our tests of r²SCAN on nine mostly stiff crystals without moments, the gap's dE/d ln V was on average 1.0 eV from the measured one and its dE/dP 7 meV per GPa, though a soft crystal's error per GPa can be many times that."}, "notes": ["The remaining notes are on the crystal's structure and ground state.", "r²SCAN puts Cu's and Ag's filled d levels too high, so such a compound's gap is typically 0.8 to 1.5 eV too narrow, and can close."], "caution": "Some of these results are doubtful; see the notes after them.", "values": {"gap_slope_with_pressure_meV_per_GPa": -1.0, "gap_slope_with_log_volume_eV": 0.11, "least_direct_gap_slope_with_log_volume_eV": 0.24, "hydrostatic_bulk_modulus_GPa": 103}, "structure": {"cell": {"a": 5.054, "c": 8.599}, "sites": [["Ag", "2a", 0, 0, 0], ["Ag", "2c", 0, 0.5, 0.25], ["Mg", "2b", 0, 0, 0.5], ["Ge", "2d", 0, 0.5, 0.75], ["O", "8g", 0.1624, 0.2665, 0.6324]], "relaxed_in": "r²SCAN", "starting_structure": "a calculated one from the Alexandria database"}, "ground_state": {"method": "r²SCAN", "program": "dft", "energy_above_hull_meV_per_atom": 42, "band_gap_eV": 0.82, "magnetic_order": "none"}, "notes_on_the_results": {"notes": ["With 2% less and more volume (steps of 0.02 in ln V), and the shape and atoms relaxed, the pressure changes by +2.13 and −1.97 GPa, which is a bulk modulus of 103 GPa. Each 1% of volume changes a by 0.19% and c by 0.61%.", "The r²SCAN gap changes by −2 meV when squeezed and by +2 meV when stretched, so dE/d ln V is 0.11 eV and dE/dP is −1.0 meV per GPa.", "The least direct gap changes by −4 meV when squeezed and by +6 meV when stretched, so its dE/d ln V is 0.24 eV and its dE/dP is −2.4 meV per GPa.", "A slope of under 1 eV in the volume is within the method's error, so even its sign is unsure."]}, "run_times": {"this_property": ["r²SCAN relaxation in a fixed cell, 7 runs (8 atoms, 432 k-points): from 7 s (2 steps) to 11 s (3 steps) on 16 vCPUs (AMD EPYC), summing to 63 s.", "r²SCAN single point with band energies, 3 runs (8 atoms, 6×6×6 k-mesh, bands at 43 k-points): 9 s each on 4 vCPUs (AMD EPYC), summing to 27 s.", "Together these used 19 vCPU-minutes."]}}